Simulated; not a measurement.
{"formula": "CaAgSn2", "space_group": "Cmcm", "property": "Bader charges", "method": {"name": "r²SCAN, with Bader's analysis of the density", "program": "our DFT code", "known_error": "In our tests on over 100 crystals, our DFT code's and VASP's mean charges of an element differed by 0.01 e in the median, and by about 0.3 e at most, in perchlorates, where our DFT code's match a calculation with all the electrons."}, "notes": ["A Bader charge is not an oxidation state: in a salt it's usually smaller, and in an alloy it also counts how the atoms share the space.", "Our own script averages the atoms' charges, and gives any maximum of the density on a bond between two like atoms of a non-metal or metalloid to those atoms.", "Electrons between the atoms, as in an electride, count as an atom's unless the density has a maximum there.", "The values leave out spin–orbit coupling.", "The remaining notes are on the crystal's structure and ground state.", "r²SCAN puts grey tin, the reference for Sn, about 0.1 eV per atom too far below white tin, the metal (against the real difference in Mehl et al., arXiv:2010.07168). So a metal's formation energy can be about 0.1 eV too high for each Sn atom, as our fit to measured intermetallics also finds, with a wide scatter. That changes its energy above the hull only where elemental Sn is a competing phase."], "values": {"mean_charges_e": {"Ca": 1.37, "Ag": -0.5, "Sn": -0.44}, "mean_basin_volumes_Å3": {"Ca": 15.3, "Ag": 23.7, "Sn": 30.6}}, "structure": {"cell": {"a": 4.649, "b": 11.763, "c": 7.335}, "sites": [["Ca", "4c", 0, 0.0784, 0.25], ["Ag", "4c", 0, 0.8022, 0.25], ["Sn", "8f", 0, 0.3741, 0.0445]], "relaxed_in": "r²SCAN", "starting_structure": "a calculated one from the Alexandria database"}, "ground_state": {"method": "r²SCAN", "program": "our DFT code", "energy_above_hull_meV_per_atom": 64, "magnetic_order": "none"}, "run_times": {"this_property": ["Our DFT code, r²SCAN single point with Bader charges (8 atoms, 540 k-points): 31 s on 4 vCPUs (AMD EPYC)."]}}